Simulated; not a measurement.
{"step": "Al(CH3CH(CH2)CH3)Cl* → Al(CH3CH(CH2)CH3)* + Cl*", "abbreviations": {"CH3CH(CH2)CH3": "isobutyl, C4H9"}, "face": "Al₃Ti(110)", "about": "Part of a network of reactions for the thermal atomic layer deposition of Al3Ti on itself. The slab was cut from the crystal at rev-vdW-DF2's lattice (a = 3.833, c = 8.610 Å), and is 8.1 Å thick, with its lowest 57% of atoms held and Al outermost. In rev-vdW-DF2 it had the lowest surface energy of 23 endings of 9 low-index faces that aren't polar, each in its smallest cell, at chemical potentials midway between those of the film's equilibria with its two neighbouring solids. In rev-vdW-DF2's tests of this slab with Cl, CO and an adatom, a finer k-mesh than the energies' moved an energy of adsorption by up to 0.03 eV (1.9%), a wider cell (where the site was the same) by 0.007 eV (0.5%), and more held layers by 0.07 eV (4.5%), where the percentages are of those energies' mean size.", "method": "Plane-wave PAW DFT in our DFT code. rev-vdW-DF2 made the structures and vibrations, from starts that learned potentials proposed, and r²SCAN+rVV10, optB88-vdW and RPBE are single points on those structures. optB88-vdW is close kin to rev-vdW-DF2, so their agreement shows little, and RPBE has no dispersion, so it binds large fragments too weakly. A star marks what is adsorbed. Each fragment is alone in its cell on a clean face, where a film that grows is crowded and rough. Energies are electronic, with no zero-point energy unless they say so. The slab is Al66Ti18, with its lowest 48 atoms held, in a cell of 1.40 nm² by 27.5 Å, with a dipole correction. Its k-mesh is 2×2 shifted for structures and 3×3 shifted for energies, which are extrapolated from a Gaussian smearing of 0.2 eV. Each energy had a search for lower electronic states. rev-vdW-DF2's also tested for a magnet, and the other methods have spin only where it found one. Wavenumbers are with the slab held still, so by the reduced mass the stretch of a bond to one of its atoms is too low, by up to about half where that atom is much the lighter. Reactants and products are each at their lowest found, and apart, from runs that aren't among those timed here. Atoms count as bonded within 1.22 times the sum of their covalent radii plus 0.1 Å, and hollows of different stacking aren't told apart.", "search": "The learned potential PET-MAD began 18 scans and 40 guesses with the bonds half made, and refined the lowest, which it also tried at 24 other places. Another learned potential climbed from 32 copies of the lowest tops. DFT tried 4 of the lowest paths, and a lower one may exist. Moves between sites and conformers are taken to be faster than the step. One calculator jumped between all these structures, which is the likely cause of any warning on its trajectory's energy.", "known_errors": ["Against 15 barriers of small molecules on Ru, Rh, Ir and NiAl, derived from measurements (three are those of functionals that match molecular beams, one of them RPBE), the mean absolute error was 0.41 eV (46% of the mean size) in rev-vdW-DF2, 0.50 (55%) in r²SCAN+rVV10, 0.35 (39%) in optB88-vdW and 0.16 (18%) in RPBE. On average rev-vdW-DF2 put the 7 from the gas 0.56 eV (77%) too low, the 5 splittings on the surface 0.29 eV (31%) too low and the 3 recombinations 0.28 eV (22%) too high. In rev-vdW-DF2, 29 differences between them of over 0.2 eV (0.87 on average) were 58% off, and 86% had the right sign. So rev-vdW-DF2 missed our pass mark (0.2 eV and 25%, with differences under 50% off and 85% right in sign). RPBE met it. Trends between faces are barely tested. No measured case had a halogen, a precursor or a large ligand, or was on Mo or a silicide.", "In all 26 whole reactions that were checked against tabulated enthalpies (of metal halides, carbonyls and RuO₄), all four methods put the way from the gaseous precursor to the film too far uphill, by a mean 1.6 to 1.9 eV a molecule (47% to 57% of the mean size). Their spread doesn't show this error, and how it's shared among the steps is unknown.", "A random 162 steps were searched again on PET-MAD alone, about three times as hard and from another seed. In rev-vdW-DF2 its top was over 0.1 eV lower (about 14% of a typical barrier) in 24, and that much higher in 11. Only 10 of the lower ones were converged saddles that lead to the products, and those were at most 0.5 eV lower.", "As a test of the program alone, VASP made r²SCAN+rVV10 single points on the same structures for 1099 steps of smaller fragments without spin. Its barriers differed from our DFT code's by a mean 0.004 eV (0.6% of their mean size), and by at most 0.03."], "outcome": "The top is a saddle that was converged on DFT's forces, with a negative curvature along its mode. DFT relaxations from its two sides gave the structures before and after it. Those could stop at 0.05 eV/Å, so either may be a shelf and no true minimum.", "top_above_the_reactants_eV": {"rev-vdW-DF2": 0.22, "r²SCAN+rVV10": 0.24, "optB88-vdW": 0.21, "RPBE": 0.24, "range": "0.03 eV, 13% of their mean size (0.03 eV without RPBE)"}, "reaction_energy_eV": {"rev-vdW-DF2": 0.26, "r²SCAN+rVV10": 0.25, "optB88-vdW": 0.26, "RPBE": 0.19, "range": "0.07 eV, 29% of their mean size (0.01 eV without RPBE)", "signs": "agree"}, "rates": {"about": "By transition-state theory, at kT/h over the highest in free energy of the top and the two sides, with no tunnelling, diffusion or count of equivalent paths. Where two fragments meet, a constant is per site, and is to be multiplied by both coverages. The adsorbate's atoms vibrate harmonically on a rigid slab, with imaginary modes and those under 50 cm⁻¹ raised to that, which understates the entropy of what is loosely bound.", "°C": [200, 300, 400], "forward": {"rev-vdW-DF2_zero_point_change_to_the_top_eV": 0.0, "rev-vdW-DF2_prefactor_over_the_top_at_300_°C_per_s": "3.4e+12", "log10_rate_constant_per_s": {"rev-vdW-DF2": [10.3, 10.7, 11.0], "r²SCAN+rVV10": [10.0, 10.5, 10.8], "optB88-vdW": [10.3, 10.7, 11.0], "RPBE": [10.0, 10.5, 10.8], "range": [0.3, 0.2, 0.2], "range_without_RPBE": [0.3, 0.2, 0.2]}}, "backward": {"rev-vdW-DF2_zero_point_change_to_the_top_eV": 0.0, "rev-vdW-DF2_prefactor_over_the_top_at_300_°C_per_s": "2.4e+12", "log10_rate_constant_per_s": {"rev-vdW-DF2": [12.9, 12.8, 12.7], "r²SCAN+rVV10": [12.5, 12.5, 12.5], "optB88-vdW": [13.0, 12.9, 12.8], "RPBE": [11.9, 12.0, 12.1], "range": [1.1, 0.9, 0.7], "range_without_RPBE": [0.5, 0.4, 0.3]}}}, "in_rev-vdW-DF2": {"apart": {"Al(CH3CH(CH2)CH3)Cl*": "Al to 4 Al and 1 Ti; Cl to 1 Al", "Al(CH3CH(CH2)CH3)*": "Al to 4 Al and 1 Ti", "Cl*": "Cl to 2 Al"}, "along_the_path": {"before": {"eV_against_the_top_on_the_structures_mesh": -0.16, "parting_Al1–Cl15_Å": 2.44, "bonded": "Al to 4 Al and 1 Ti; Cl to 1 Al"}, "top": {"eV_against_the_top_on_the_structures_mesh": 0.0, "parting_Al1–Cl15_Å": 3.29, "bonded": "Al to 4 Al and 1 Ti; Cl to 1 Al"}, "after": {"eV_against_the_top_on_the_structures_mesh": -0.03, "parting_Al1–Cl15_Å": 3.61, "bonded": "Al to 4 Al and 1 Ti; Cl to 2 Al"}}, "at_the_top": {"bonds_to_the_slab_Å": {"Al1–Ti(s)": [2.59], "Al1–Al(s)": [2.85, 2.89, 2.95, 2.98], "Cl15–Al(s)": [2.29]}, "own_bonds_Å": {"Al1–C2": 1.99, "C2–C5": 1.54, "C5–C7": 1.53, "C5–C11": 1.53}, "bader_charge_e": -0.84, "bader_charges_e": {"Al1": 0.7, "C2": -0.68, "C5": 0.09, "C7": 0.02, "C11": 0.01, "Cl15": -0.83}, "work_function_eV": {"clean": 4.3, "with_it": 4.27}, "d_band_centre_of_the_bonded_atoms_when_clean_eV": 1.23, "largest_move_of_a_slab_atom_Å": 0.1, "wavenumbers_cm-1": "48i 36 36 55 66 75 107 148 174 215 240 240 273 344 362 481 579 645 787 893 939 944 995 999 1146 1159 1178 1282 1311 1345 1361 1385 1419 1432 1435 1448 2869 2881 2895 2908 2954 2965 2971 2997 3009", "structure_Å": "Al1 0.00 0.00 1.31; C2 -0.22 0.26 3.27; H3 -0.35 1.35 3.42; H4 0.75 0.00 3.73; C5 -1.36 -0.50 3.97; H6 -1.34 -0.22 5.04; C7 -1.17 -2.01 3.89; H8 -0.19 -2.32 4.27; H9 -1.96 -2.54 4.45; H10 -1.24 -2.36 2.84; C11 -2.73 -0.08 3.42; H12 -2.88 1.01 3.51; H13 -3.55 -0.58 3.95; H14 -2.82 -0.34 2.35; Cl15 2.41 -2.06 2.19; Ti(s) 0.16 -0.05 -1.27; Al(s) -1.23 -2.24 -0.03; Al(s) 1.55 2.13 -0.01; Al(s) 1.55 -2.23 0.08; Al(s) -1.24 2.18 -0.04"}}, "notes": ["In rev-vdW-DF2, optB88-vdW the top lies below the reactants or the products, so the barrier is only the rise to the higher of those."], "run_times": ["a search for a fragment's poses with the learned potential PET-MAD (99 atoms): 814 s on 16 vCPUs (AMD EPYC).", "a search for a step's saddles with the learned potential PET-MAD (99 atoms): 1,296 s on 16 vCPUs (Intel Xeon).", "rev-vdW-DF2 search for a saddle and its ends in our DFT code, with the learned potential PET-MAD choosing the steps, 2 runs (99 atoms): 305 to 966 s each on 16 vCPUs (Intel Xeon).", "rev-vdW-DF2 relaxation of a slab in our DFT code (84 atoms): 22 s on 16 vCPUs (AMD EPYC).", "rev-vdW-DF2 single point on a slab in our DFT code, with a search for lower electronic states, 3 runs (84 to 99 atoms): 15 to 246 s each on 16 vCPUs (AMD EPYC).", "r²SCAN+rVV10 single point on a slab in our DFT code, with a search for lower electronic states, 2 runs (84 to 99 atoms): 85 to 602 s each on 16 vCPUs (AMD EPYC, Intel Xeon).", "optB88-vdW single point on a slab in our DFT code, with a search for lower electronic states, 2 runs (84 to 99 atoms): 29 to 69 s each on 16 vCPUs (AMD EPYC, Intel Xeon).", "RPBE single point on a slab in our DFT code, with a search for lower electronic states, 2 runs (84 to 99 atoms): 21 to 47 s each on 16 vCPUs (AMD EPYC).", "searches for saddles and their ends with a learned potential, and not DFT (99 atoms): 12 s on one shared H100.", "rev-vdW-DF2 force constants of an adsorbate by finite differences in our DFT code, 3 runs (99 atoms): 533 to 963 s each on 16 vCPUs (AMD EPYC, Intel Xeon)."]}